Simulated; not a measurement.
{"formula": "Sr6CrRu2O12", "space_group": "C2/m", "property": "plasma frequency and Fermi velocity", "method": {"name": "r²SCAN+U (U = 1 eV on Cr)", "program": "The DFT code and BoltzTraP2 26.3.1", "known_error": "In our tests on 28 metals, its plasma frequencies missed the measured ones by 13% in the median and were mostly too high, most of all in the magnets Fe and FeSn, at 1.7 and 2.6 times the measured."}, "notes": ["BoltzTraP2 interpolated the bands from 1569 irreducible k-points. The sums over the Fermi surface are at 300 K, without spin–orbit coupling. The plasma frequency is Drude's, unscreened. All electrons are taken to have one mean free path λ, which isn't calculated. Correlations that make electrons heavier are left out.", "These figures depend on the U, and this method can leave a real Mott insulator metallic.", "These are the figures of the magnetic order that is given, and can change much with that order.", "The remaining notes are on the crystal's structure and ground state.", "r²SCAN+U can choose the wrong magnetic order, or give one to a crystal that really has none."], "caution": "The crystal's structure or ground state is in some doubt; see the notes after the results.", "structure": {"cell": {"a": 16.472, "b": 5.49, "c": 6.868, "beta": 113.56}, "sites": [["Sr", "4i", 0.1152, 0, 0.7077], ["Sr", "4i", 0.2115, 0, 0.289], ["Sr", "4i", 0.4517, 0, 0.7117], ["Cr", "2a", 0, 0, 0], ["Ru", "4i", 0.3346, 0, 1.0004], ["O", "4e", 0.25, 0.25, 0], ["O", "4i", 0.0541, 0, 0.3218], ["O", "4i", 0.2804, 0, 0.6809], ["O", "4i", 0.3862, 0, 0.3186], ["O", "8j", 0.083, 0.2502, -0.0002]], "relaxed_in": "r²SCAN+U (U = 1 eV on Cr)", "starting_structure": "a guess, made by putting other elements into another crystal's structure, and relaxing or resizing it with learned potentials"}, "values": {"plasma_frequency_eV": 1.05, "rms_fermi_velocity_1e5_m_per_s": 1.25, "resistivity_times_mean_free_path_1e-16_ohm_m2": 62.9, "lowest_plasma_frequency_eV": 0.46, "highest_plasma_frequency_eV": 1.44, "resistivity_times_mean_free_path_along_best_axis_1e-16_ohm_m2": 38.3, "resistivity_times_mean_free_path_along_worst_axis_1e-16_ohm_m2": 217, "spin_polarisation_of_current_percent": -100}, "ground_state": {"method": "r²SCAN+U", "program": "dft", "energy_above_hull_meV_per_atom": 6, "magnetic_order": "ferrimagnetic", "kind_of_order_is_decided_in_this_method": false}, "notes_on_the_results": {"notes": ["The plasma frequency is 1.44 eV along b, 1.01 at 4° from a and 0.46 at 4° from the normal to the ab plane, with a root mean square of 1.05.", "The resistivity times λ is 38.3 × 10⁻¹⁶ Ω m² along b, 59.0 at 4° from a and 217 at 4° from the normal to the ab plane, with a harmonic mean of 62.9.", "The mean plasma frequency is 0.00 eV for the majority spin and 1.05 eV for the minority spin, which add in squares. In these sums the two spins have 0.00 and 0.36 states per eV and atom. With one relaxation time, the current's spin polarisation is 100%, in favour of the minority spin.", "The remaining notes are on the crystal's structure and ground state.", "The magnetic order is undecided, since the lowest states are too close to rank with confidence.", "The crystal comes out as a metal with its U, which suits insulators: a U favours moments, and an order of charges or orbitals that would open a gap can be missed.", "The ground state leaves out spin–orbit coupling, which is strong on Ru, and can change or remove the moments, and with them the order and any gap."]}, "run_times": {"this_property": ["r²SCAN+U single point with band energies, 9 runs (21 atoms, 315 k-points, spin-polarised): from 54 s (bands at 70 k-points) to 91 s (bands at 524 k-points) on 16 vCPUs (AMD EPYC), summing to 12 min.", "BoltzTraP2, band interpolation and Boltzmann transport, 4 runs (21 atoms, 4 bands): from 3 s (70 irreducible k-points) to 9 s (1,569 irreducible k-points) on 4 vCPUs (Intel Xeon), summing to 18 s.", "Together these used 3.1 vCPU-hours."]}}